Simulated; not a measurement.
{"material": "PtTe₂ on β-Ga₂O₃(100)", "family": "contacts to zinc oxide and gallium oxide", "design": {"semiconductor": "beta-Ga2O3", "face": "(100)", "contact": "PtTe2"}, "name": "PtTe₂ on β-Ga₂O₃(100)", "semiconductor": "beta-Ga2O3", "semiconductor_face": "(100)", "contact": "PtTe2", "contact_structure": "relaxed from COD 1537197", "contact_space_group": "P-3m1", "spin": "none, so any magnetic order is left out", "terminating_element": null, "segregated_element": null, "method": "Periodic cells of alternating semiconductor and contact, each with two interfaces and its own orientation of the contact, which takes the strain. The learned potential PET-MAD chose each cell's endings and arrangement. The DFT code then relaxed all but the semiconductor's middle in r²SCAN (PAW, 480 eV). A barrier joins r²SCAN's Fermi level to the bulk's HSE06 band edges through the electrostatic potential in that middle. It and the interface energy are means of the cell's two interfaces. The interface energy is against the bulk semiconductor and the strained contact, whose strain energy is the learned potential's, at the chemical potentials given, which are in the middle of any range that is left free, and against the pure element for any added atoms. That with no reservoir has each cell at the potentials that favour it least, of those that the two crystals allow. A relaxation has settled once its forces are under 0.12 eV/Å and the next step promises under 0.03 eV, or once they are under 0.35 eV/Å and two steps have gained under 0.03 eV.", "check_against_measurements": {"summary": "This method failed its comparison with measurements on such contacts. Against published electron barriers of 28 contacts on ZnO and β-Ga₂O₃, it was 0.57 eV off (root mean square), and 0.28 eV too low on average. The difference between two contacts was 0.75 eV off, which is worse than the 0.25 eV of predicting none, as it makes barriers vary with the metal far more than measured ones do. Compounds and interface energies are unchecked. That comparison came before the search was made to favour stoichiometric faces, and a rerun of most of its cases was still worse than predicting none. The calculated gaps of ZnO and β-Ga₂O₃ are only 2.50 and 4.19 eV, against a measured 3.35 (as quoted in Allen's thesis, University of Canterbury, 2008) and 4.88 (as quoted by Mock et al., Physical Review B 96, 245205, 2017), so hole barriers are probably too low. So these values are this method's, and aren't known to be a real contact's.", "properties": {}}, "notes": ["every interface is clean and at 0 K; the search lets the outer 3 to 4 Å of each crystal mix, which for a reactive metal can take up most or all of the contact, as that may be only 11 Å thick", "the search is short and can miss the lowest arrangement, and the barriers have no image lowering or band bending", "the k-mesh is shifted to leave out the zone's centre, so states at a band's very edge aren't sampled; a negative barrier means that the Fermi level lies in the band, and its size is rough", "in choosing the cells, any more or less O than a stoichiometric face has was priced at whichever end of the semiconductor's range of chemical potentials favours it least"], "caution": "Some of these results are doubtful; see the notes after them.", "electron_barrier_eV": 1.4, "hole_barrier_eV": 2.78, "hse06_band_gap_eV": 4.19, "interface_energy_J_per_m2": 1.13, "interface_energy_with_no_reservoir_J_per_m2": 1.17, "values_are": "means over the cells", "cells_without_a_result": 0, "barrier_standard_error_eV": 0.14, "barrier_standard_error_is": "from the 0.27 eV by which such a contact's cells usually scatter", "chemical_potentials_against_the_elements_eV": {"Ga": -2.61, "O": -1.74, "Pt": -0.64, "Te": -0.32}, "cells": [{"contact_face": "(01-11)", "contact_strains_percent": [4.5, -4.1], "area_angstrom2": 52.9, "formula": "Ga48O72Pt10Te20", "electron_barrier_eV": 1.57, "hole_barrier_eV": 2.61, "interface_energy_J_per_m2": 1.09, "k_mesh": [4, 4, 1], "largest_force_eV_per_angstrom": 0.085, "relaxation_settled": true, "thickest_mixed_layer_angstrom": 0.0, "contact_atoms": 30, "contact_atoms_over_3.6_angstrom_from_the_semiconductors": 25, "structure_from_the_learned_potential": {"lattice_angstrom": [[3.038, 5.808, 0.0], [-6.077, 5.808, 0.0], [-1.086, -1.413, 39.588]], "species": ["Te", "Te", "Pt", "Pt", "Pt", "Pt", "Te", "Te", "Te", "Te", "O", "O", "O", "O", "O", "O", "Ga", "Ga", "Ga", "Ga", "Ga", "Ga", "O", "O", "O", "O", "O", "O", "Ga", "Ga", "Ga", "Ga", "Ga", "Ga", "O", "O", "O", "O", "O", "O", "O", "O", "O", "O", "O", "O", "Ga", "Ga", "Ga", "Ga", "Ga", "Ga", "O", "O", "O", "O", "O", "O", "Ga", "Ga", "Ga", "Ga", "Ga", "Ga", "O", "O", "O", "O", "O", "O", "O", "O", "O", "O", "O", "O", "Ga", "Ga", "Ga", "Ga", "Ga", "Ga", "O", "O", "O", "O", "O", "O", "Ga", "Ga", "Ga", "Ga", "Ga", "Ga", "O", "O", "O", "O", "O", "O", "O", "O", "O", "O", "O", "O", "Ga", "Ga", "Ga", "Ga", "Ga", "Ga", "O", "O", "O", "O", "O", "O", "Ga", "Ga", "Ga", "Ga", "Ga", "Ga", "O", "O", "O", "O", "O", "O", "Te", "Te", "Te", "Te", "Pt", "Pt", "Pt", "Pt", "Te", "Te", "Te", "Te", "Te", "Te", "Pt", "Pt", "Te", "Te", "Te", "Te"], "cartesian_positions_angstrom": [[0.243, 6.082, -16.816], [-2.802, 8.981, -16.808], [-3.116, 2.953, -16.816], [-6.155, 5.849, -16.81], [-0.083, 5.825, -14.189], [-3.106, 8.733, -14.132], [-2.73, 6.1, -13.897], [0.312, 3.2, -13.894], [-0.426, 8.477, -14.113], [2.589, 5.58, -14.115], [-4.556, 7.481, -10.992], [-1.512, 7.482, -10.996], [-1.527, 1.677, -10.996], [-1.529, 4.208, -10.968], [-1.513, 10.015, -10.977], [1.524, 4.217, -10.959], [-3.038, 8.75, -10.752], [-3.036, 2.943, -10.705], [-0.006, 2.937, -10.741], [-4.554, 5.85, -10.073], [1.521, 5.86, -10.064], [-1.518, 5.849, -10.07], [0.005, 0.062, -9.024], [-3.037, 5.864, -9.024], [-0.001, 5.87, -9.022], [-3.034, 8.718, -8.846], [-3.039, 2.912, -8.819], [-0.003, 2.913, -8.839], [-1.526, 8.753, -7.799], [1.522, 2.943, -7.816], [-1.514, 2.945, -7.796], [-3.038, 11.57, -7.058], [-3.039, 5.763, -7.057], [0.0, 5.761, -7.057], [-4.558, 4.563, -6.962], [1.52, 4.56, -6.972], [-1.518, 4.562, -6.96], [-1.521, 7.153, -6.872], [-4.556, 7.154, -6.877], [1.521, 7.15, -6.873], [-3.039, 5.966, -5.051], [0.001, 0.158, -5.052], [0.001, 5.966, -5.052], [-3.038, 8.578, -4.931], [0.0, 2.77, -4.931], [0.0, 8.578, -4.931], [-1.519, 7.369, -4.864], [-4.557, 7.369, -4.864], [-1.519, 1.561, -4.864], [-3.038, 4.38, -4.054], [-3.038, 10.188, -4.054], [0.0, 4.38, -4.054], [-1.519, 4.423, -3.02], [-4.557, 4.423, -3.02], [1.519, 4.423, -3.02], [-1.519, 7.234, -2.931], [-4.557, 7.234, -2.931], [1.519, 7.234, -2.931], [0.0, 7.276, -1.897], [-3.038, 7.276, -1.897], [0.0, 1.469, -1.897], [-1.519, 4.288, -1.087], [-1.519, 10.096, -1.087], [1.519, 4.288, -1.087], [0.0, 3.079, -1.02], [-3.038, 3.079, -1.02], [-3.038, 8.886, -1.02], [0.0, 5.69, -0.913], [-3.038, 5.69, -0.913], [-3.038, 11.498, -0.913], [-1.519, 4.504, 0.913], [-4.557, 4.504, 0.913], [1.519, 4.504, 0.913], [-1.519, 7.116, 1.02], [-4.557, 7.116, 1.02], [1.519, 7.116, 1.02], [0.0, 5.907, 1.087], [-3.038, 5.907, 1.087], [0.0, 0.099, 1.087], [-1.519, 2.918, 1.897], [-1.519, 8.726, 1.897], [1.519, 2.918, 1.897], [0.0, 2.961, 2.931], [-3.038, 2.961, 2.931], [-3.038, 8.769, 2.931], [0.0, 5.772, 3.02], [-3.038, 5.772, 3.02], [-3.038, 11.58, 3.02], [1.519, 5.814, 4.054], [-1.519, 5.814, 4.054], [-4.557, 5.814, 4.054], [0.0, 2.826, 4.864], [0.0, 8.634, 4.864], [-3.038, 8.634, 4.864], [-4.557, 7.424, 4.931], [-1.519, 1.616, 4.931], [-1.519, 7.424, 4.931], [1.518, 4.229, 5.052], [-1.52, 4.229, 5.052], [-1.518, 10.037, 5.051], [-0.001, 3.042, 6.874], [-3.038, 3.039, 6.877], [-3.036, 8.849, 6.874], [-3.04, 11.438, 6.964], [-0.002, 5.633, 6.974], [-3.038, 5.63, 6.964], [1.517, 4.432, 7.057], [-4.558, 4.431, 7.057], [-1.521, 4.431, 7.058], [-0.002, 1.44, 7.797], [-0.0, 7.25, 7.815], [-3.03, 7.249, 7.799], [1.524, 7.279, 8.837], [-4.555, 7.279, 8.82], [-1.521, 7.28, 8.845], [1.52, 4.322, 9.023], [-1.52, 10.136, 9.024], [-1.523, 4.322, 9.025], [-3.039, 10.153, 10.071], [-0.002, 4.335, 10.067], [-3.041, 4.344, 10.075], [1.525, 7.257, 10.738], [-4.56, 7.251, 10.707], [-1.519, 7.252, 10.75], [-3.042, 5.987, 10.976], [-0.003, 5.978, 10.96], [0.01, 0.177, 10.969], [0.007, 2.708, 10.996], [-3.045, 8.519, 10.994], [-0.002, 8.519, 10.993], [-1.063, 4.586, 14.14], [-4.124, 7.498, 14.135], [1.212, 6.967, 13.921], [-1.822, 9.874, 13.92], [-1.444, 7.24, 14.158], [1.609, 4.341, 14.212], [-1.432, 4.329, 16.836], [-4.472, 7.227, 16.839], [-1.133, 1.634, 16.938], [-4.176, 4.534, 16.85], [-1.748, 7.008, 16.834], [1.283, 4.099, 16.844], [-4.686, 7.027, 19.57], [-1.667, 4.135, 19.565], [-4.336, 4.38, 19.802], [-1.298, 1.476, 19.804], [2.108, 4.624, 20.048], [-0.95, 7.54, 20.043], [-4.497, 4.233, 22.77], [-1.463, 1.324, 22.678]]}, "structure_relaxed_in_r2scan": {"lattice_angstrom": [[3.038, 5.808, 0.0], [-6.077, 5.808, 0.0], [-0.744, -1.15, 39.924]], "species": ["Te", "Te", "Pt", "Pt", "Pt", "Pt", "Te", "Te", "Te", "Te", "O", "O", "O", "O", "O", "O", "Ga", "Ga", "Ga", "Ga", "Ga", "Ga", "O", "O", "O", "O", "O", "O", "Ga", "Ga", "Ga", "Ga", "Ga", "Ga", "O", "O", "O", "O", "O", "O", "O", "O", "O", "O", "O", "O", "Ga", "Ga", "Ga", "Ga", "Ga", "Ga", "O", "O", "O", "O", "O", "O", "Ga", "Ga", "Ga", "Ga", "Ga", "Ga", "O", "O", "O", "O", "O", "O", "O", "O", "O", "O", "O", "O", "Ga", "Ga", "Ga", "Ga", "Ga", "Ga", "O", "O", "O", "O", "O", "O", "Ga", "Ga", "Ga", "Ga", "Ga", "Ga", "O", "O", "O", "O", "O", "O", "O", "O", "O", "O", "O", "O", "Ga", "Ga", "Ga", "Ga", "Ga", "Ga", "O", "O", "O", "O", "O", "O", "Ga", "Ga", "Ga", "Ga", "Ga", "Ga", "O", "O", "O", "O", "O", "O", "Te", "Te", "Te", "Te", "Pt", "Pt", "Pt", "Pt", "Te", "Te", "Te", "Te", "Te", "Te", "Pt", "Pt", "Te", "Te", "Te", "Te"], "cartesian_positions_angstrom": [[0.031, 5.855, -17.006], [-3.024, 8.75, -17.013], [-3.371, 2.769, -17.119], [-6.408, 5.677, -17.119], [-0.154, 5.807, -14.38], [-3.185, 8.706, -14.35], [-2.713, 6.085, -13.848], [0.296, 3.165, -13.872], [-0.544, 8.523, -14.422], [2.501, 5.618, -14.42], [-4.528, 7.498, -10.947], [-1.493, 7.511, -10.94], [-1.517, 1.69, -10.966], [-1.521, 4.213, -10.923], [-1.499, 10.022, -10.944], [1.56, 4.225, -10.916], [-3.018, 8.762, -10.701], [-3.02, 2.953, -10.674], [0.019, 2.955, -10.762], [-4.54, 5.86, -10.062], [1.536, 5.872, -10.053], [-1.506, 5.864, -10.062], [0.02, 0.069, -9.001], [-3.023, 5.87, -9.0], [0.012, 5.879, -9.003], [-3.018, 8.73, -8.804], [-3.028, 2.924, -8.789], [0.01, 2.924, -8.84], [-1.51, 8.761, -7.774], [1.524, 2.951, -7.81], [-1.493, 2.954, -7.796], [-3.029, 11.575, -7.052], [-3.028, 5.765, -7.051], [0.011, 5.765, -7.053], [-4.548, 4.57, -6.934], [1.528, 4.565, -6.953], [-1.505, 4.566, -6.943], [-1.512, 7.151, -6.855], [-4.552, 7.159, -6.862], [1.531, 7.156, -6.862], [-3.035, 5.972, -5.034], [0.003, 0.164, -5.034], [0.006, 5.972, -5.035], [-3.038, 8.578, -4.931], [0.0, 2.77, -4.931], [0.0, 8.578, -4.931], [-1.519, 7.369, -4.864], [-4.557, 7.369, -4.864], [-1.519, 1.561, -4.864], [-3.038, 4.38, -4.054], [-3.038, 10.188, -4.054], [0.0, 4.38, -4.054], [-1.519, 4.423, -3.02], [-4.557, 4.423, -3.02], [1.519, 4.423, -3.02], [-1.519, 7.234, -2.931], [-4.557, 7.234, -2.931], [1.519, 7.234, -2.931], [0.0, 7.276, -1.897], [-3.038, 7.276, -1.897], [0.0, 1.469, -1.897], [-1.519, 4.288, -1.087], [-1.519, 10.096, -1.087], [1.519, 4.288, -1.087], [0.0, 3.079, -1.02], [-3.038, 3.079, -1.02], [-3.038, 8.886, -1.02], [0.0, 5.69, -0.913], [-3.038, 5.69, -0.913], [-3.038, 11.498, -0.913], [-1.519, 4.504, 0.913], [-4.557, 4.504, 0.913], [1.519, 4.504, 0.913], [-1.519, 7.116, 1.02], [-4.557, 7.116, 1.02], [1.519, 7.116, 1.02], [0.0, 5.907, 1.087], [-3.038, 5.907, 1.087], [0.0, 0.099, 1.087], [-1.519, 2.918, 1.897], [-1.519, 8.726, 1.897], [1.519, 2.918, 1.897], [0.0, 2.961, 2.931], [-3.038, 2.961, 2.931], [-3.038, 8.769, 2.931], [0.0, 5.772, 3.02], [-3.038, 5.772, 3.02], [-3.038, 11.58, 3.02], [1.519, 5.814, 4.054], [-1.519, 5.814, 4.054], [-4.557, 5.814, 4.054], [0.0, 2.826, 4.864], [0.0, 8.634, 4.864], [-3.038, 8.634, 4.864], [-4.557, 7.424, 4.931], [-1.519, 1.616, 4.931], [-1.519, 7.424, 4.931], [1.512, 4.222, 5.034], [-1.522, 4.222, 5.034], [-1.523, 10.03, 5.033], [-0.012, 3.039, 6.861], [-3.045, 3.036, 6.862], [-3.046, 8.851, 6.854], [-3.053, 11.436, 6.941], [-0.01, 5.629, 6.952], [-3.049, 5.624, 6.934], [1.507, 4.429, 7.051], [-4.568, 4.429, 7.049], [-1.53, 4.428, 7.05], [-0.027, 1.432, 7.793], [-0.007, 7.243, 7.808], [-3.049, 7.241, 7.773], [1.508, 7.269, 8.836], [-4.57, 7.269, 8.787], [-1.54, 7.271, 8.804], [1.506, 4.313, 9.0], [-1.536, 10.132, 8.997], [-1.541, 4.314, 8.998], [-3.053, 10.137, 10.058], [-0.019, 4.318, 10.048], [-3.058, 4.331, 10.058], [1.498, 7.237, 10.756], [-4.578, 7.238, 10.672], [-1.542, 7.237, 10.701], [-3.061, 5.977, 10.941], [-0.043, 5.966, 10.908], [-0.0, 0.17, 10.921], [-0.005, 2.693, 10.964], [-3.067, 8.489, 10.934], [-0.03, 8.503, 10.945], [-1.052, 4.494, 14.346], [-4.085, 7.398, 14.352], [1.161, 6.961, 13.847], [-1.904, 9.852, 13.833], [-1.441, 7.22, 14.294], [1.604, 4.311, 14.327], [-1.298, 4.414, 17.039], [-4.335, 7.322, 17.042], [-0.978, 1.697, 17.212], [-4.012, 4.608, 17.194], [-1.641, 7.149, 16.959], [1.381, 4.237, 16.953], [-4.566, 7.164, 19.761], [-1.532, 4.261, 19.745], [-4.238, 4.464, 19.913], [-1.2, 1.56, 19.914], [2.168, 4.666, 20.086], [-0.873, 7.571, 20.068], [-4.449, 4.326, 22.626], [-1.406, 1.432, 22.614]]}}, {"contact_face": "(01-11)", "contact_strains_percent": [4.5, -4.1], "area_angstrom2": 52.9, "formula": "Ga48O72Pt10Te20", "electron_barrier_eV": 1.44, "hole_barrier_eV": 2.75, "interface_energy_J_per_m2": 1.09, "k_mesh": [4, 4, 1], "largest_force_eV_per_angstrom": 0.084, "relaxation_settled": true, "thickest_mixed_layer_angstrom": 0.0, "contact_atoms": 30, "contact_atoms_over_3.6_angstrom_from_the_semiconductors": 26, "structure_from_the_learned_potential": {"lattice_angstrom": [[3.038, 5.808, 0.0], [-6.077, 5.808, 0.0], [1.086, 1.265, 39.591]], "species": ["Te", "Te", "Pt", "Pt", "Pt", "Pt", "Te", "Te", "Te", "Te", "O", "O", "O", "O", "O", "O", "Ga", "Ga", "Ga", "Ga", "Ga", "Ga", "O", "O", "O", "O", "O", "O", "Ga", "Ga", "Ga", "Ga", "Ga", "Ga", "O", "O", "O", "O", "O", "O", "O", "O", "O", "O", "O", "O", "Ga", "Ga", "Ga", "Ga", "Ga", "Ga", "O", "O", "O", "O", "O", "O", "Ga", "Ga", "Ga", "Ga", "Ga", "Ga", "O", "O", "O", "O", "O", "O", "O", "O", "O", "O", "O", "O", "Ga", "Ga", "Ga", "Ga", "Ga", "Ga", "O", "O", "O", "O", "O", "O", "Ga", "Ga", "Ga", "Ga", "Ga", "Ga", "O", "O", "O", "O", "O", "O", "O", "O", "O", "O", "O", "O", "Ga", "Ga", "Ga", "Ga", "Ga", "Ga", "O", "O", "O", "O", "O", "O", "Ga", "Ga", "Ga", "Ga", "Ga", "Ga", "O", "O", "O", "O", "O", "O", "Te", "Te", "Te", "Te", "Pt", "Pt", "Pt", "Pt", "Te", "Te", "Te", "Te", "Te", "Te", "Pt", "Pt", "Te", "Te", "Te", "Te"], "cartesian_positions_angstrom": [[-0.248, 5.623, -16.818], [-3.279, 8.53, -16.809], [0.073, 2.944, -16.818], [-2.964, 5.854, -16.817], [0.081, 5.877, -14.191], [-2.97, 8.779, -14.14], [2.729, 5.604, -13.901], [-0.31, 8.507, -13.908], [0.428, 3.226, -14.116], [-2.594, 6.124, -14.117], [-1.51, 1.68, -10.99], [-4.562, 7.488, -11.0], [-1.521, 7.478, -10.987], [-1.518, 10.02, -10.969], [1.512, 4.212, -10.97], [-1.512, 4.209, -10.971], [-3.039, 8.749, -10.752], [-0.003, 2.94, -10.706], [-3.033, 2.946, -10.736], [-4.557, 5.856, -10.073], [-1.518, 5.848, -10.066], [1.52, 5.857, -10.07], [-3.04, 5.866, -9.025], [0.002, 0.063, -9.025], [0.003, 5.866, -9.023], [-3.041, 8.72, -8.846], [-0.0, 2.913, -8.82], [-3.035, 2.912, -8.837], [1.526, 2.946, -7.801], [-1.521, 8.753, -7.813], [-1.523, 2.946, -7.794], [-3.037, 11.57, -7.058], [-3.04, 5.763, -7.058], [-0.0, 5.763, -7.057], [1.521, 4.563, -6.962], [-4.558, 4.561, -6.969], [-1.52, 4.565, -6.962], [-4.555, 7.152, -6.874], [-1.521, 7.154, -6.876], [1.518, 7.151, -6.872], [-3.038, 5.966, -5.051], [0.002, 0.158, -5.051], [-0.0, 5.966, -5.052], [-3.038, 8.578, -4.931], [0.0, 2.77, -4.931], [0.0, 8.578, -4.931], [-1.519, 7.369, -4.864], [-4.557, 7.369, -4.864], [-1.519, 1.561, -4.864], [-3.038, 4.38, -4.054], [-3.038, 10.188, -4.054], [0.0, 4.38, -4.054], [-1.519, 4.423, -3.02], [-4.557, 4.423, -3.02], [1.519, 4.423, -3.02], [-1.519, 7.234, -2.931], [-4.557, 7.234, -2.931], [1.519, 7.234, -2.931], [0.0, 7.276, -1.897], [-3.038, 7.276, -1.897], [0.0, 1.469, -1.897], [-1.519, 4.288, -1.087], [-1.519, 10.096, -1.087], [1.519, 4.288, -1.087], [0.0, 3.079, -1.02], [-3.038, 3.079, -1.02], [-3.038, 8.886, -1.02], [0.0, 5.69, -0.913], [-3.038, 5.69, -0.913], [-3.038, 11.498, -0.913], [-1.519, 4.504, 0.913], [-4.557, 4.504, 0.913], [1.519, 4.504, 0.913], [-1.519, 7.116, 1.02], [-4.557, 7.116, 1.02], [1.519, 7.116, 1.02], [0.0, 5.907, 1.087], [-3.038, 5.907, 1.087], [0.0, 0.099, 1.087], [-1.519, 2.918, 1.897], [-1.519, 8.726, 1.897], [1.519, 2.918, 1.897], [0.0, 2.961, 2.931], [-3.038, 2.961, 2.931], [-3.038, 8.769, 2.931], [0.0, 5.772, 3.02], [-3.038, 5.772, 3.02], [-3.038, 11.58, 3.02], [1.519, 5.814, 4.054], [-1.519, 5.814, 4.054], [-4.557, 5.814, 4.054], [0.0, 2.826, 4.864], [0.0, 8.634, 4.864], [-3.038, 8.634, 4.864], [-4.557, 7.424, 4.931], [-1.519, 1.616, 4.931], [-1.519, 7.424, 4.931], [1.52, 4.229, 5.052], [-1.52, 4.229, 5.052], [-1.519, 10.036, 5.051], [0.002, 3.043, 6.872], [-3.036, 8.848, 6.877], [-3.039, 3.042, 6.875], [-3.037, 11.437, 6.965], [-3.038, 5.633, 6.972], [-0.003, 5.631, 6.964], [1.518, 4.432, 7.057], [-1.521, 4.432, 7.058], [-4.557, 4.432, 7.058], [0.006, 1.442, 7.795], [-3.034, 7.25, 7.814], [-0.004, 7.248, 7.801], [-4.559, 7.28, 8.837], [1.522, 7.28, 8.82], [-1.514, 7.28, 8.845], [1.517, 4.327, 9.023], [-1.521, 4.321, 9.026], [-1.517, 10.135, 9.025], [-0.001, 4.339, 10.072], [-3.038, 10.155, 10.067], [-3.038, 4.339, 10.076], [-4.563, 7.249, 10.735], [1.522, 7.255, 10.706], [-1.519, 7.255, 10.75], [-0.006, 0.177, 10.972], [0.007, 5.983, 10.972], [-3.038, 5.983, 10.97], [-3.036, 8.523, 10.988], [-0.01, 2.706, 10.99], [0.004, 8.514, 11.0], [-1.959, 9.855, 14.134], [1.096, 6.943, 14.137], [-4.24, 7.473, 13.922], [-1.201, 4.567, 13.916], [-1.581, 7.198, 14.154], [1.444, 4.291, 14.207], [-4.639, 4.318, 16.833], [-1.599, 1.419, 16.836], [-1.895, 4.114, 16.87], [-4.935, 7.01, 16.912], [-1.285, 7.45, 16.827], [1.761, 4.549, 16.839], [-4.413, 4.513, 19.566], [-1.38, 1.617, 19.56], [-4.776, 7.167, 19.794], [-1.732, 4.268, 19.804], [-2.096, 6.924, 20.04], [0.948, 4.012, 20.049], [-4.62, 7.322, 22.739], [-1.58, 4.426, 22.697]]}, "structure_relaxed_in_r2scan": {"lattice_angstrom": [[3.038, 5.808, 0.0], [-6.077, 5.808, 0.0], [0.784, 1.011, 39.916]], "species": ["Te", "Te", "Pt", "Pt", "Pt", "Pt", "Te", "Te", "Te", "Te", "O", "O", "O", "O", "O", "O", "Ga", "Ga", "Ga", "Ga", "Ga", "Ga", "O", "O", "O", "O", "O", "O", "Ga", "Ga", "Ga", "Ga", "Ga", "Ga", "O", "O", "O", "O", "O", "O", "O", "O", "O", "O", "O", "O", "Ga", "Ga", "Ga", "Ga", "Ga", "Ga", "O", "O", "O", "O", "O", "O", "Ga", "Ga", "Ga", "Ga", "Ga", "Ga", "O", "O", "O", "O", "O", "O", "O", "O", "O", "O", "O", "O", "Ga", "Ga", "Ga", "Ga", "Ga", "Ga", "O", "O", "O", "O", "O", "O", "Ga", "Ga", "Ga", "Ga", "Ga", "Ga", "O", "O", "O", "O", "O", "O", "O", "O", "O", "O", "O", "O", "Ga", "Ga", "Ga", "Ga", "Ga", "Ga", "O", "O", "O", "O", "O", "O", "Ga", "Ga", "Ga", "Ga", "Ga", "Ga", "O", "O", "O", "O", "O", "O", "Te", "Te", "Te", "Te", "Pt", "Pt", "Pt", "Pt", "Te", "Te", "Te", "Te", "Te", "Te", "Pt", "Pt", "Te", "Te", "Te", "Te"], "cartesian_positions_angstrom": [[-0.056, 5.838, -17.006], [-3.084, 8.735, -17.027], [0.3, 3.109, -17.13], [-2.74, 6.015, -17.114], [0.117, 5.89, -14.376], [-2.925, 8.796, -14.366], [2.683, 5.596, -13.859], [-0.321, 8.526, -13.878], [0.502, 3.186, -14.441], [-2.542, 6.091, -14.412], [-1.517, 1.668, -10.946], [-4.577, 7.476, -10.965], [-1.557, 7.465, -10.939], [-1.547, 10.0, -10.927], [1.494, 4.182, -10.924], [-1.521, 4.192, -10.948], [-3.059, 8.73, -10.696], [-0.017, 2.924, -10.672], [-3.056, 2.924, -10.754], [-4.575, 5.84, -10.059], [-1.535, 5.828, -10.052], [1.505, 5.837, -10.056], [-3.057, 5.851, -9.001], [-0.015, 0.049, -8.999], [-0.013, 5.85, -9.001], [-3.058, 8.715, -8.803], [-0.01, 2.907, -8.789], [-3.048, 2.907, -8.837], [1.51, 2.946, -7.772], [-1.523, 8.751, -7.807], [-1.544, 2.942, -7.793], [-3.046, 11.564, -7.048], [-3.048, 5.757, -7.048], [-0.011, 5.759, -7.047], [1.509, 4.562, -6.933], [-4.566, 4.554, -6.947], [-1.532, 4.558, -6.946], [-4.564, 7.143, -6.856], [-1.524, 7.149, -6.864], [1.508, 7.147, -6.86], [-3.041, 5.971, -5.035], [-0.004, 0.163, -5.035], [-0.007, 5.971, -5.034], [-3.038, 8.578, -4.931], [0.0, 2.77, -4.931], [0.0, 8.578, -4.931], [-1.519, 7.369, -4.864], [-4.557, 7.369, -4.864], [-1.519, 1.561, -4.864], [-3.038, 4.38, -4.054], [-3.038, 10.188, -4.054], [0.0, 4.38, -4.054], [-1.519, 4.423, -3.02], [-4.557, 4.423, -3.02], [1.519, 4.423, -3.02], [-1.519, 7.234, -2.931], [-4.557, 7.234, -2.931], [1.519, 7.234, -2.931], [0.0, 7.276, -1.897], [-3.038, 7.276, -1.897], [0.0, 1.469, -1.897], [-1.519, 4.288, -1.087], [-1.519, 10.096, -1.087], [1.519, 4.288, -1.087], [0.0, 3.079, -1.02], [-3.038, 3.079, -1.02], [-3.038, 8.886, -1.02], [0.0, 5.69, -0.913], [-3.038, 5.69, -0.913], [-3.038, 11.498, -0.913], [-1.519, 4.504, 0.913], [-4.557, 4.504, 0.913], [1.519, 4.504, 0.913], [-1.519, 7.116, 1.02], [-4.557, 7.116, 1.02], [1.519, 7.116, 1.02], [0.0, 5.907, 1.087], [-3.038, 5.907, 1.087], [0.0, 0.099, 1.087], [-1.519, 2.918, 1.897], [-1.519, 8.726, 1.897], [1.519, 2.918, 1.897], [0.0, 2.961, 2.931], [-3.038, 2.961, 2.931], [-3.038, 8.769, 2.931], [0.0, 5.772, 3.02], [-3.038, 5.772, 3.02], [-3.038, 11.58, 3.02], [1.519, 5.814, 4.054], [-1.519, 5.814, 4.054], [-4.557, 5.814, 4.054], [0.0, 2.826, 4.864], [0.0, 8.634, 4.864], [-3.038, 8.634, 4.864], [-4.557, 7.424, 4.931], [-1.519, 1.616, 4.931], [-1.519, 7.424, 4.931], [1.526, 4.224, 5.034], [-1.515, 4.224, 5.034], [-1.516, 10.032, 5.035], [0.012, 3.048, 6.858], [-3.032, 8.854, 6.863], [-3.031, 3.052, 6.856], [-3.024, 11.445, 6.943], [-3.028, 5.642, 6.945], [0.011, 5.633, 6.932], [1.531, 4.436, 7.045], [-1.51, 4.439, 7.046], [-4.546, 4.438, 7.046], [0.026, 1.445, 7.79], [-3.032, 7.252, 7.804], [0.011, 7.249, 7.771], [-4.546, 7.288, 8.832], [1.531, 7.288, 8.787], [-1.499, 7.288, 8.803], [1.534, 4.345, 8.998], [-1.502, 4.338, 8.997], [-1.498, 10.152, 8.999], [0.016, 4.358, 10.053], [-3.02, 10.176, 10.047], [-3.019, 4.355, 10.056], [-4.538, 7.272, 10.746], [1.539, 7.272, 10.67], [-1.496, 7.274, 10.697], [0.005, 0.196, 10.945], [0.027, 6.013, 10.919], [-3.009, 6.003, 10.924], [-2.999, 8.539, 10.932], [0.002, 2.72, 10.944], [0.023, 8.528, 10.962], [-1.952, 9.959, 14.336], [1.079, 7.057, 14.361], [-4.182, 7.504, 13.861], [-1.111, 4.623, 13.842], [-1.571, 7.245, 14.304], [1.464, 4.344, 14.32], [-4.75, 4.245, 17.033], [-1.714, 1.343, 17.046], [-2.029, 4.054, 17.183], [-5.064, 6.954, 17.189], [-1.372, 7.33, 16.969], [1.679, 4.421, 16.948], [-4.533, 4.402, 19.752], [-1.491, 1.499, 19.747], [-4.86, 7.094, 19.909], [-1.826, 4.187, 19.91], [-2.148, 6.88, 20.064], [0.884, 3.975, 20.072], [-4.667, 7.219, 22.631], [-1.633, 4.32, 22.625]]}}, {"contact_face": "(10-11)", "contact_strains_percent": [4.5, -4.1], "area_angstrom2": 52.9, "formula": "Ga48O72Pt10Te20", "electron_barrier_eV": 1.05, "hole_barrier_eV": 3.14, "interface_energy_J_per_m2": 1.1, "k_mesh": [4, 4, 1], "largest_force_eV_per_angstrom": 0.112, "relaxation_settled": true, "thickest_mixed_layer_angstrom": 0.0, "contact_atoms": 30, "contact_atoms_over_3.6_angstrom_from_the_semiconductors": 24, "structure_from_the_learned_potential": {"lattice_angstrom": [[3.038, 5.808, 0.0], [-6.077, 5.808, 0.0], [0.049, -2.047, 39.997]], "species": ["Te", "Te", "Pt", "Pt", "Pt", "Te", "Te", "Te", "Te", "O", "O", "O", "O", "O", "O", "Ga", "Ga", "Ga", "Ga", "Ga", "Ga", "O", "O", "O", "O", "O", "O", "Ga", "Ga", "Ga", "Ga", "Ga", "Ga", "O", "O", "O", "O", "O", "O", "O", "O", "O", "O", "O", "O", "Ga", "Ga", "Ga", "Ga", "Ga", "Ga", "O", "O", "O", "O", "O", "O", "Ga", "Ga", "Ga", "Ga", "Ga", "Ga", "O", "O", "O", "O", "O", "O", "O", "O", "O", "O", "O", "O", "Ga", "Ga", "Ga", "Ga", "Ga", "Ga", "O", "O", "O", "O", "O", "O", "Ga", "Ga", "Ga", "Ga", "Ga", "Ga", "O", "O", "O", "O", "O", "O", "O", "O", "O", "O", "O", "O", "Ga", "Ga", "Ga", "Ga", "Ga", "Ga", "O", "O", "O", "O", "O", "O", "Ga", "Ga", "Ga", "Ga", "Ga", "Ga", "O", "O", "O", "O", "O", "O", "Te", "Te", "Te", "Te", "Pt", "Pt", "Pt", "Te", "Te", "Te", "Te", "Pt", "Pt", "Te", "Te", "Te", "Te", "Pt", "Pt", "Te", "Te"], "cartesian_positions_angstrom": [[-2.765, 2.748, -16.978], [-5.773, 5.62, -16.798], [-1.107, 4.451, -15.62], [-4.144, 7.301, -15.504], [-0.036, 8.601, -14.31], [-2.627, 9.121, -14.201], [-0.274, 2.454, -13.917], [-2.97, 5.466, -13.775], [-0.119, 6.114, -13.703], [-4.548, 7.479, -11.014], [1.522, 4.21, -10.971], [-1.522, 7.491, -10.982], [-1.526, 1.676, -10.986], [-1.526, 4.21, -10.97], [-1.513, 10.024, -10.967], [-3.041, 8.76, -10.744], [0.008, 2.94, -10.748], [-3.044, 2.942, -10.718], [-1.519, 5.855, -10.066], [1.52, 5.848, -10.069], [-4.555, 5.86, -10.07], [0.003, 0.064, -9.025], [0.0, 5.865, -9.022], [-3.037, 5.869, -9.02], [-3.039, 8.721, -8.841], [0.001, 2.91, -8.845], [-3.038, 2.913, -8.827], [1.519, 2.945, -7.809], [-1.523, 8.754, -7.802], [-1.513, 2.945, -7.804], [-3.039, 11.571, -7.058], [0.0, 5.762, -7.056], [-3.038, 5.761, -7.055], [1.519, 4.561, -6.967], [-4.558, 4.563, -6.963], [-1.516, 4.561, -6.963], [-4.558, 7.154, -6.875], [-1.52, 7.153, -6.873], [1.521, 7.153, -6.874], [-3.038, 5.966, -5.051], [0.001, 0.158, -5.051], [0.001, 5.966, -5.051], [-3.038, 8.578, -4.931], [0.0, 2.77, -4.931], [0.0, 8.578, -4.931], [-1.519, 7.369, -4.864], [-4.557, 7.369, -4.864], [-1.519, 1.561, -4.864], [-3.038, 4.38, -4.054], [-3.038, 10.188, -4.054], [0.0, 4.38, -4.054], [-1.519, 4.423, -3.02], [-4.557, 4.423, -3.02], [1.519, 4.423, -3.02], [-1.519, 7.234, -2.931], [-4.557, 7.234, -2.931], [1.519, 7.234, -2.931], [0.0, 7.276, -1.897], [-3.038, 7.276, -1.897], [0.0, 1.469, -1.897], [-1.519, 4.288, -1.087], [-1.519, 10.096, -1.087], [1.519, 4.288, -1.087], [0.0, 3.079, -1.02], [-3.038, 3.079, -1.02], [-3.038, 8.886, -1.02], [0.0, 5.69, -0.913], [-3.038, 5.69, -0.913], [-3.038, 11.498, -0.913], [-1.519, 4.504, 0.913], [-4.557, 4.504, 0.913], [1.519, 4.504, 0.913], [-1.519, 7.116, 1.02], [-4.557, 7.116, 1.02], [1.519, 7.116, 1.02], [0.0, 5.907, 1.087], [-3.038, 5.907, 1.087], [0.0, 0.099, 1.087], [-1.519, 2.918, 1.897], [-1.519, 8.726, 1.897], [1.519, 2.918, 1.897], [0.0, 2.961, 2.931], [-3.038, 2.961, 2.931], [-3.038, 8.769, 2.931], [0.0, 5.772, 3.02], [-3.038, 5.772, 3.02], [-3.038, 11.58, 3.02], [1.519, 5.814, 4.054], [-1.519, 5.814, 4.054], [-4.557, 5.814, 4.054], [0.0, 2.826, 4.864], [0.0, 8.634, 4.864], [-3.038, 8.634, 4.864], [-4.557, 7.424, 4.931], [-1.519, 1.616, 4.931], [-1.519, 7.424, 4.931], [1.52, 4.228, 5.052], [-1.52, 4.229, 5.053], [-1.52, 10.036, 5.053], [-3.037, 3.041, 6.874], [-3.039, 8.849, 6.876], [0.001, 3.039, 6.876], [-3.04, 5.633, 6.967], [0.0, 5.631, 6.966], [-3.039, 11.439, 6.97], [-1.521, 4.433, 7.056], [-4.558, 4.432, 7.056], [1.517, 4.431, 7.058], [-3.041, 7.25, 7.806], [0.005, 7.249, 7.802], [0.004, 1.441, 7.807], [-1.517, 7.279, 8.828], [-4.557, 7.282, 8.845], [1.522, 7.28, 8.837], [-1.52, 4.322, 9.022], [-1.518, 10.135, 9.024], [1.516, 4.32, 9.026], [-3.038, 10.156, 10.07], [-0.003, 4.334, 10.073], [-3.037, 4.34, 10.07], [-1.514, 7.253, 10.72], [-4.565, 7.254, 10.748], [1.521, 7.242, 10.737], [-0.004, 5.978, 10.969], [-3.03, 5.985, 10.974], [-3.031, 8.519, 10.987], [0.004, 8.511, 10.984], [-0.002, 0.178, 10.971], [-0.011, 2.712, 11.014], [-1.409, 9.875, 13.71], [-1.603, 4.718, 13.772], [-4.286, 7.735, 13.925], [1.098, 6.847, 14.245], [-1.489, 7.385, 14.315], [-0.427, 2.888, 15.508], [-3.466, 5.739, 15.623], [1.198, 4.573, 16.801], [-1.811, 7.443, 16.988], [-5.366, 6.852, 17.186], [-2.311, 3.897, 17.221], [-0.646, 5.574, 18.549], [-3.74, 8.509, 18.542], [-2.009, 10.185, 19.767], [1.044, 7.291, 19.779], [-2.528, 6.652, 20.229], [0.521, 3.764, 20.234], [2.252, 5.442, 21.461], [-0.842, 8.378, 21.451], [-2.215, 4.246, 22.781], [-5.234, 7.096, 22.819]]}, "structure_relaxed_in_r2scan": {"lattice_angstrom": [[3.038, 5.808, 0.0], [-6.077, 5.808, 0.0], [0.061, -2.013, 40.008]], "species": ["Te", "Te", "Pt", "Pt", "Pt", "Te", "Te", "Te", "Te", "O", "O", "O", "O", "O", "O", "Ga", "Ga", "Ga", "Ga", "Ga", "Ga", "O", "O", "O", "O", "O", "O", "Ga", "Ga", "Ga", "Ga", "Ga", "Ga", "O", "O", "O", "O", "O", "O", "O", "O", "O", "O", "O", "O", "Ga", "Ga", "Ga", "Ga", "Ga", "Ga", "O", "O", "O", "O", "O", "O", "Ga", "Ga", "Ga", "Ga", "Ga", "Ga", "O", "O", "O", "O", "O", "O", "O", "O", "O", "O", "O", "O", "Ga", "Ga", "Ga", "Ga", "Ga", "Ga", "O", "O", "O", "O", "O", "O", "Ga", "Ga", "Ga", "Ga", "Ga", "Ga", "O", "O", "O", "O", "O", "O", "O", "O", "O", "O", "O", "O", "Ga", "Ga", "Ga", "Ga", "Ga", "Ga", "O", "O", "O", "O", "O", "O", "Ga", "Ga", "Ga", "Ga", "Ga", "Ga", "O", "O", "O", "O", "O", "O", "Te", "Te", "Te", "Te", "Pt", "Pt", "Pt", "Te", "Te", "Te", "Te", "Pt", "Pt", "Te", "Te", "Te", "Te", "Pt", "Pt", "Te", "Te"], "cartesian_positions_angstrom": [[-2.74, 2.739, -16.997], [-5.735, 5.613, -16.825], [-1.115, 4.436, -15.668], [-4.104, 7.304, -15.569], [-0.051, 8.576, -14.312], [-2.626, 9.19, -14.317], [-0.248, 2.457, -13.969], [-2.974, 5.497, -13.808], [-0.143, 6.081, -13.759], [-4.547, 7.48, -10.982], [1.526, 4.206, -10.939], [-1.523, 7.492, -10.948], [-1.529, 1.678, -10.958], [-1.532, 4.208, -10.946], [-1.517, 10.017, -10.938], [-3.039, 8.754, -10.72], [0.005, 2.944, -10.75], [-3.045, 2.94, -10.702], [-1.522, 5.852, -10.054], [1.519, 5.848, -10.059], [-4.557, 5.856, -10.06], [0.001, 0.061, -9.008], [-0.002, 5.864, -9.006], [-3.041, 5.865, -9.002], [-3.039, 8.723, -8.82], [-0.0, 2.915, -8.84], [-3.04, 2.916, -8.811], [1.514, 2.947, -7.807], [-1.523, 8.756, -7.793], [-1.512, 2.947, -7.804], [-3.039, 11.572, -7.052], [-0.0, 5.762, -7.051], [-3.039, 5.761, -7.049], [1.518, 4.562, -6.956], [-4.56, 4.564, -6.948], [-1.517, 4.561, -6.952], [-4.56, 7.154, -6.866], [-1.52, 7.15, -6.863], [1.521, 7.152, -6.866], [-3.038, 5.971, -5.039], [-0.001, 0.163, -5.038], [0.001, 5.971, -5.039], [-3.038, 8.578, -4.931], [0.0, 2.77, -4.931], [0.0, 8.578, -4.931], [-1.519, 7.369, -4.864], [-4.557, 7.369, -4.864], [-1.519, 1.561, -4.864], [-3.038, 4.38, -4.054], [-3.038, 10.188, -4.054], [0.0, 4.38, -4.054], [-1.519, 4.423, -3.02], [-4.557, 4.423, -3.02], [1.519, 4.423, -3.02], [-1.519, 7.234, -2.931], [-4.557, 7.234, -2.931], [1.519, 7.234, -2.931], [0.0, 7.276, -1.897], [-3.038, 7.276, -1.897], [0.0, 1.469, -1.897], [-1.519, 4.288, -1.087], [-1.519, 10.096, -1.087], [1.519, 4.288, -1.087], [0.0, 3.079, -1.02], [-3.038, 3.079, -1.02], [-3.038, 8.886, -1.02], [0.0, 5.69, -0.913], [-3.038, 5.69, -0.913], [-3.038, 11.498, -0.913], [-1.519, 4.504, 0.913], [-4.557, 4.504, 0.913], [1.519, 4.504, 0.913], [-1.519, 7.116, 1.02], [-4.557, 7.116, 1.02], [1.519, 7.116, 1.02], [0.0, 5.907, 1.087], [-3.038, 5.907, 1.087], [0.0, 0.099, 1.087], [-1.519, 2.918, 1.897], [-1.519, 8.726, 1.897], [1.519, 2.918, 1.897], [0.0, 2.961, 2.931], [-3.038, 2.961, 2.931], [-3.038, 8.769, 2.931], [0.0, 5.772, 3.02], [-3.038, 5.772, 3.02], [-3.038, 11.58, 3.02], [1.519, 5.814, 4.054], [-1.519, 5.814, 4.054], [-4.557, 5.814, 4.054], [0.0, 2.826, 4.864], [0.0, 8.634, 4.864], [-3.038, 8.634, 4.864], [-4.557, 7.424, 4.931], [-1.519, 1.616, 4.931], [-1.519, 7.424, 4.931], [1.52, 4.224, 5.038], [-1.519, 4.224, 5.038], [-1.52, 10.031, 5.039], [-3.038, 3.044, 6.863], [-3.04, 8.849, 6.867], [0.002, 3.04, 6.866], [-3.041, 5.633, 6.953], [0.002, 5.63, 6.948], [-3.037, 11.44, 6.956], [-1.519, 4.433, 7.049], [-4.558, 4.432, 7.051], [1.52, 4.43, 7.052], [-3.046, 7.247, 7.804], [0.003, 7.246, 7.793], [0.005, 1.439, 7.807], [-1.518, 7.277, 8.811], [-4.558, 7.279, 8.84], [1.519, 7.279, 8.82], [-1.518, 4.328, 9.002], [-1.518, 10.137, 9.006], [1.517, 4.323, 9.008], [-3.039, 10.152, 10.059], [-0.002, 4.337, 10.06], [-3.036, 4.34, 10.054], [-1.514, 7.252, 10.703], [-4.564, 7.249, 10.751], [1.519, 7.246, 10.719], [-0.003, 5.984, 10.938], [-3.026, 5.984, 10.946], [-3.029, 8.515, 10.958], [0.003, 8.508, 10.948], [-0.008, 0.179, 10.938], [-0.011, 2.713, 10.981], [-1.39, 9.906, 13.755], [-1.597, 4.681, 13.806], [-4.319, 7.723, 13.969], [1.093, 6.793, 14.319], [-1.481, 7.412, 14.311], [-0.469, 2.873, 15.567], [-3.457, 5.741, 15.666], [1.161, 4.564, 16.822], [-1.834, 7.438, 16.996], [-5.359, 6.84, 17.234], [-2.33, 3.885, 17.276], [-0.65, 5.582, 18.574], [-3.738, 8.507, 18.56], [-2.015, 10.199, 19.745], [1.031, 7.307, 19.76], [-2.507, 6.661, 20.246], [0.539, 3.77, 20.259], [2.262, 5.462, 21.444], [-0.826, 8.387, 21.431], [-2.186, 4.277, 22.729], [-5.231, 7.13, 22.77]]}}, {"contact_face": "(10-10)", "contact_strains_percent": [5.4, 0.1], "area_angstrom2": 70.6, "formula": "Ga64O96Pt9Te22", "electron_barrier_eV": 1.55, "hole_barrier_eV": 2.63, "interface_energy_J_per_m2": 1.23, "k_mesh": [6, 2, 1], "largest_force_eV_per_angstrom": 0.082, "relaxation_settled": true, "thickest_mixed_layer_angstrom": 0.0, "contact_atoms": 31, "contact_atoms_over_3.6_angstrom_from_the_semiconductors": 27, "structure_from_the_learned_potential": {"lattice_angstrom": [[0.0, 5.808, 0.0], [-12.153, 0.0, 0.0], [-5.602, -0.755, 39.228]], "species": ["Pt", "Pt", "Pt", "Te", "Te", "Te", "Te", "Te", "O", "O", "O", "O", "O", "O", "O", "O", "Ga", "Ga", "Ga", "Ga", "Ga", "Ga", "Ga", "Ga", "O", "O", "O", "O", "O", "O", "O", "O", "Ga", "Ga", "Ga", "Ga", "Ga", "Ga", "Ga", "Ga", "O", "O", "O", "O", "O", "O", "O", "O", "O", "O", "O", "O", "O", "O", "O", "O", "Ga", "Ga", "Ga", "Ga", "Ga", "Ga", "Ga", "Ga", "O", "O", "O", "O", "O", "O", "O", "O", "Ga", "Ga", "Ga", "Ga", "Ga", "Ga", "Ga", "Ga", "O", "O", "O", "O", "O", "O", "O", "O", "O", "O", "O", "O", "O", "O", "O", "O", "Ga", "Ga", "Ga", "Ga", "Ga", "Ga", "Ga", "Ga", "O", "O", "O", "O", "O", "O", "O", "O", "Ga", "Ga", "Ga", "Ga", "Ga", "Ga", "Ga", "Ga", "O", "O", "O", "O", "O", "O", "O", "O", "O", "O", "O", "O", "O", "O", "O", "O", "Ga", "Ga", "Ga", "Ga", "Ga", "Ga", "Ga", "Ga", "O", "O", "O", "O", "O", "O", "O", "O", "Ga", "Ga", "Ga", "Ga", "Ga", "Ga", "Ga", "Ga", "O", "O", "O", "O", "O", "O", "O", "O", "Te", "Te", "Te", "Te", "Te", "Pt", "Pt", "Pt", "Te", "Te", "Te", "Te", "Te", "Te", "Pt", "Pt", "Pt", "Te", "Te", "Te", "Te", "Te", "Te"], "cartesian_positions_angstrom": [[-7.572, 2.377, -16.145], [-11.676, 2.431, -16.098], [-3.496, 2.411, -16.112], [-1.507, 0.741, -15.271], [-5.585, 0.979, -15.11], [-9.572, 1.039, -15.076], [-2.905, 3.729, -13.848], [-0.116, 3.744, -13.838], [-4.576, 1.682, -10.987], [-1.519, 1.688, -10.983], [-10.614, 1.681, -10.988], [-7.595, 1.682, -10.983], [-7.596, 4.197, -10.961], [-4.582, 4.205, -10.96], [-10.61, 4.206, -10.961], [-1.52, 4.221, -10.961], [-3.052, 2.931, -10.742], [-12.141, 2.931, -10.742], [-6.088, 2.936, -10.692], [-9.104, 2.935, -10.693], [-7.595, 0.041, -10.082], [-4.565, 0.046, -10.076], [-10.625, 0.046, -10.076], [-1.519, 0.058, -10.069], [-3.044, 0.065, -9.027], [-12.146, 0.064, -9.027], [-6.081, 0.059, -9.021], [-9.108, 0.059, -9.021], [-3.042, 2.917, -8.837], [-12.148, 2.917, -8.838], [-6.08, 2.911, -8.805], [-9.111, 2.911, -8.806], [-1.518, 2.948, -7.816], [-4.55, 2.949, -7.794], [-10.64, 2.948, -7.795], [-7.595, 2.949, -7.776], [-0.002, 5.766, -7.064], [-3.037, 5.766, -7.064], [-6.076, 5.764, -7.06], [-9.116, 5.764, -7.06], [-1.519, 4.564, -6.968], [-4.554, 4.566, -6.956], [-10.636, 4.566, -6.956], [-7.595, 4.567, -6.944], [-1.519, 1.35, -6.876], [-10.637, 1.345, -6.868], [-4.554, 1.345, -6.868], [-7.596, 1.342, -6.862], [-3.034, 0.159, -5.048], [-0.002, 0.159, -5.048], [-9.118, 0.16, -5.045], [-6.073, 0.16, -5.045], [-3.038, 2.77, -4.931], [0.0, 2.77, -4.931], [-9.115, 2.77, -4.931], [-6.076, 2.77, -4.931], [-1.519, 1.561, -4.864], [-10.634, 1.561, -4.864], [-7.596, 1.561, -4.864], [-4.557, 1.561, -4.864], [-3.038, 4.38, -4.054], [0.0, 4.38, -4.054], [-9.115, 4.38, -4.054], [-6.076, 4.38, -4.054], [-1.519, 4.423, -3.02], [-10.634, 4.423, -3.02], [-7.596, 4.423, -3.02], [-4.557, 4.423, -3.02], [-1.519, 1.426, -2.931], [-10.634, 1.426, -2.931], [-7.596, 1.426, -2.931], [-4.557, 1.426, -2.931], [0.0, 1.469, -1.897], [-9.115, 1.469, -1.897], [-6.076, 1.469, -1.897], [-3.038, 1.469, -1.897], [-1.519, 4.288, -1.087], [-10.634, 4.288, -1.087], [-7.596, 4.288, -1.087], [-4.557, 4.288, -1.087], [0.0, 3.079, -1.02], [-9.115, 3.079, -1.02], [-6.076, 3.079, -1.02], [-3.038, 3.079, -1.02], [0.0, 5.69, -0.913], [-9.115, 5.69, -0.913], [-6.076, 5.69, -0.913], [-3.038, 5.69, -0.913], [-1.519, 4.504, 0.913], [-10.634, 4.504, 0.913], [-7.596, 4.504, 0.913], [-4.557, 4.504, 0.913], [-1.519, 1.308, 1.02], [-10.634, 1.308, 1.02], [-7.596, 1.308, 1.02], [-4.557, 1.308, 1.02], [0.0, 0.099, 1.087], [-9.115, 0.099, 1.087], [-6.076, 0.099, 1.087], [-3.038, 0.099, 1.087], [-1.519, 2.918, 1.897], [-10.634, 2.918, 1.897], [-7.596, 2.918, 1.897], [-4.557, 2.918, 1.897], [0.0, 2.961, 2.931], [-9.115, 2.961, 2.931], [-6.076, 2.961, 2.931], [-3.038, 2.961, 2.931], [0.0, 5.772, 3.02], [-9.115, 5.772, 3.02], [-6.076, 5.772, 3.02], [-3.038, 5.772, 3.02], [-10.634, 0.006, 4.054], [-7.596, 0.006, 4.054], [-4.557, 0.006, 4.054], [-1.519, 0.006, 4.054], [0.0, 2.826, 4.864], [-9.115, 2.826, 4.864], [-6.076, 2.826, 4.864], [-3.038, 2.826, 4.864], [-10.634, 1.616, 4.931], [-7.596, 1.616, 4.931], [-4.557, 1.616, 4.931], [-1.519, 1.616, 4.931], [-10.637, 4.227, 5.046], [-7.593, 4.227, 5.046], [-4.555, 4.228, 5.05], [-1.522, 4.228, 5.05], [-9.114, 3.045, 6.863], [-6.073, 3.042, 6.87], [-0.002, 3.042, 6.869], [-3.038, 3.036, 6.877], [-9.115, 5.628, 6.946], [-6.074, 5.629, 6.958], [-0.004, 5.629, 6.958], [-3.039, 5.631, 6.971], [-7.596, 4.431, 7.06], [-10.636, 4.431, 7.06], [-1.522, 4.429, 7.064], [-4.557, 4.429, 7.064], [-9.112, 1.439, 7.778], [-6.068, 1.439, 7.796], [-0.004, 1.439, 7.795], [-3.036, 1.439, 7.816], [-7.597, 1.474, 8.807], [-10.628, 1.474, 8.807], [-1.512, 1.469, 8.837], [-4.56, 1.469, 8.838], [-7.602, 4.326, 9.022], [-10.63, 4.326, 9.021], [-1.514, 4.322, 9.028], [-4.564, 4.322, 9.029], [-3.038, 4.33, 10.072], [-12.146, 4.342, 10.078], [-6.085, 4.343, 10.078], [-9.116, 4.348, 10.083], [-7.607, 1.452, 10.694], [-10.623, 1.452, 10.694], [-1.506, 1.456, 10.742], [-4.57, 1.456, 10.743], [-3.036, 0.166, 10.965], [-12.128, 0.182, 10.964], [-6.099, 0.182, 10.964], [-9.114, 0.19, 10.964], [-9.117, 2.706, 10.983], [-12.135, 2.705, 10.989], [-3.039, 2.699, 10.985], [-6.097, 2.706, 10.988], [-4.43, 0.66, 13.84], [-1.643, 0.656, 13.857], [-11.127, 3.41, 15.122], [-7.135, 3.349, 15.085], [-3.055, 3.646, 15.283], [-1.064, 1.975, 16.122], [-5.036, 1.954, 16.11], [-9.135, 2.011, 16.155], [-11.1, 0.446, 17.032], [-7.162, 0.456, 17.031], [-3.048, 0.532, 17.23], [-9.132, 3.201, 18.589], [-5.108, 3.197, 18.512], [-0.994, 3.235, 18.53], [-7.114, 1.755, 19.575], [-3.041, 1.878, 19.663], [-11.152, 1.819, 19.62], [-9.16, 0.397, 20.706], [-5.048, 0.438, 20.726], [-1.021, 0.437, 20.652], [-7.114, 3.098, 22.01], [-2.996, 3.181, 22.204], [-11.213, 3.194, 22.206]]}, "structure_relaxed_in_r2scan": {"lattice_angstrom": [[0.0, 5.808, 0.0], [-12.153, 0.0, 0.0], [-5.62, -0.791, 39.154]], "species": ["Pt", "Pt", "Pt", "Te", "Te", "Te", "Te", "Te", "O", "O", "O", "O", "O", "O", "O", "O", "Ga", "Ga", "Ga", "Ga", "Ga", "Ga", "Ga", "Ga", "O", "O", "O", "O", "O", "O", "O", "O", "Ga", "Ga", "Ga", "Ga", "Ga", "Ga", "Ga", "Ga", "O", "O", "O", "O", "O", "O", "O", "O", "O", "O", "O", "O", "O", "O", "O", "O", "Ga", "Ga", "Ga", "Ga", "Ga", "Ga", "Ga", "Ga", "O", "O", "O", "O", "O", "O", "O", "O", "Ga", "Ga", "Ga", "Ga", "Ga", "Ga", "Ga", "Ga", "O", "O", "O", "O", "O", "O", "O", "O", "O", "O", "O", "O", "O", "O", "O", "O", "Ga", "Ga", "Ga", "Ga", "Ga", "Ga", "Ga", "Ga", "O", "O", "O", "O", "O", "O", "O", "O", "Ga", "Ga", "Ga", "Ga", "Ga", "Ga", "Ga", "Ga", "O", "O", "O", "O", "O", "O", "O", "O", "O", "O", "O", "O", "O", "O", "O", "O", "Ga", "Ga", "Ga", "Ga", "Ga", "Ga", "Ga", "Ga", "O", "O", "O", "O", "O", "O", "O", "O", "Ga", "Ga", "Ga", "Ga", "Ga", "Ga", "Ga", "Ga", "O", "O", "O", "O", "O", "O", "O", "O", "Te", "Te", "Te", "Te", "Te", "Pt", "Pt", "Pt", "Te", "Te", "Te", "Te", "Te", "Te", "Pt", "Pt", "Pt", "Te", "Te", "Te", "Te", "Te", "Te"], "cartesian_positions_angstrom": [[-7.555, 2.384, -16.18], [-11.681, 2.401, -16.083], [-3.461, 2.401, -16.099], [-1.51, 0.764, -15.144], [-5.562, 1.039, -15.065], [-9.556, 1.0, -15.123], [-2.948, 3.755, -13.858], [-0.108, 3.641, -13.791], [-4.576, 1.681, -10.972], [-1.525, 1.681, -10.963], [-10.612, 1.676, -10.974], [-7.596, 1.682, -10.971], [-7.596, 4.195, -10.952], [-4.582, 4.205, -10.944], [-10.608, 4.202, -10.947], [-1.524, 4.22, -10.946], [-3.051, 2.929, -10.744], [-12.143, 2.922, -10.755], [-6.086, 2.935, -10.694], [-9.106, 2.934, -10.692], [-7.596, 0.039, -10.081], [-4.567, 0.045, -10.071], [-10.624, 0.042, -10.072], [-1.521, 0.052, -10.059], [-3.047, 0.062, -9.013], [-12.146, 0.061, -9.017], [-6.084, 0.057, -9.01], [-9.108, 0.056, -9.01], [-3.044, 2.92, -8.838], [-12.15, 2.918, -8.845], [-6.081, 2.916, -8.803], [-9.11, 2.915, -8.802], [-1.518, 2.949, -7.825], [-4.551, 2.95, -7.799], [-10.644, 2.95, -7.803], [-7.596, 2.95, -7.777], [-0.001, 5.766, -7.06], [-3.038, 5.765, -7.059], [-6.076, 5.765, -7.056], [-9.116, 5.764, -7.056], [-1.519, 4.564, -6.968], [-4.556, 4.566, -6.951], [-10.637, 4.565, -6.954], [-7.596, 4.568, -6.938], [-1.519, 1.349, -6.875], [-10.637, 1.346, -6.867], [-4.556, 1.345, -6.866], [-7.596, 1.341, -6.859], [-3.034, 0.163, -5.04], [-0.004, 0.163, -5.04], [-9.119, 0.164, -5.037], [-6.073, 0.165, -5.036], [-3.038, 2.77, -4.931], [0.0, 2.77, -4.931], [-9.115, 2.77, -4.931], [-6.076, 2.77, -4.931], [-1.519, 1.561, -4.864], [-10.634, 1.561, -4.864], [-7.596, 1.561, -4.864], [-4.557, 1.561, -4.864], [-3.038, 4.38, -4.054], [0.0, 4.38, -4.054], [-9.115, 4.38, -4.054], [-6.076, 4.38, -4.054], [-1.519, 4.423, -3.02], [-10.634, 4.423, -3.02], [-7.596, 4.423, -3.02], [-4.557, 4.423, -3.02], [-1.519, 1.426, -2.931], [-10.634, 1.426, -2.931], [-7.596, 1.426, -2.931], [-4.557, 1.426, -2.931], [0.0, 1.469, -1.897], [-9.115, 1.469, -1.897], [-6.076, 1.469, -1.897], [-3.038, 1.469, -1.897], [-1.519, 4.288, -1.087], [-10.634, 4.288, -1.087], [-7.596, 4.288, -1.087], [-4.557, 4.288, -1.087], [0.0, 3.079, -1.02], [-9.115, 3.079, -1.02], [-6.076, 3.079, -1.02], [-3.038, 3.079, -1.02], [0.0, 5.69, -0.913], [-9.115, 5.69, -0.913], [-6.076, 5.69, -0.913], [-3.038, 5.69, -0.913], [-1.519, 4.504, 0.913], [-10.634, 4.504, 0.913], [-7.596, 4.504, 0.913], [-4.557, 4.504, 0.913], [-1.519, 1.308, 1.02], [-10.634, 1.308, 1.02], [-7.596, 1.308, 1.02], [-4.557, 1.308, 1.02], [0.0, 0.099, 1.087], [-9.115, 0.099, 1.087], [-6.076, 0.099, 1.087], [-3.038, 0.099, 1.087], [-1.519, 2.918, 1.897], [-10.634, 2.918, 1.897], [-7.596, 2.918, 1.897], [-4.557, 2.918, 1.897], [0.0, 2.961, 2.931], [-9.115, 2.961, 2.931], [-6.076, 2.961, 2.931], [-3.038, 2.961, 2.931], [0.0, 5.772, 3.02], [-9.115, 5.772, 3.02], [-6.076, 5.772, 3.02], [-3.038, 5.772, 3.02], [-10.634, 0.006, 4.054], [-7.596, 0.006, 4.054], [-4.557, 0.006, 4.054], [-1.519, 0.006, 4.054], [0.0, 2.826, 4.864], [-9.115, 2.826, 4.864], [-6.076, 2.826, 4.864], [-3.038, 2.826, 4.864], [-10.634, 1.616, 4.931], [-7.596, 1.616, 4.931], [-4.557, 1.616, 4.931], [-1.519, 1.616, 4.931], [-10.637, 4.222, 5.037], [-7.591, 4.222, 5.038], [-4.554, 4.223, 5.041], [-1.523, 4.223, 5.041], [-9.114, 3.046, 6.86], [-6.073, 3.042, 6.868], [-0.002, 3.042, 6.866], [-3.038, 3.039, 6.875], [-9.114, 5.628, 6.941], [-6.073, 5.63, 6.956], [-0.001, 5.629, 6.953], [-3.038, 5.632, 6.97], [-7.593, 4.431, 7.058], [-10.634, 4.43, 7.057], [-1.52, 4.43, 7.06], [-4.556, 4.429, 7.062], [-9.114, 1.437, 7.779], [-6.066, 1.438, 7.805], [-0.006, 1.437, 7.8], [-3.039, 1.439, 7.826], [-7.599, 1.473, 8.805], [-10.629, 1.472, 8.805], [-1.513, 1.468, 8.839], [-4.56, 1.47, 8.847], [-7.601, 4.333, 9.013], [-10.626, 4.332, 9.012], [-1.51, 4.328, 9.016], [-4.562, 4.329, 9.019], [-3.035, 4.338, 10.063], [-12.143, 4.344, 10.073], [-6.084, 4.348, 10.075], [-9.114, 4.35, 10.082], [-7.604, 1.455, 10.694], [-10.624, 1.453, 10.696], [-1.506, 1.459, 10.745], [-4.565, 1.467, 10.757], [-3.032, 0.17, 10.951], [-12.129, 0.184, 10.947], [-6.1, 0.188, 10.949], [-9.114, 0.193, 10.954], [-9.114, 2.707, 10.972], [-12.134, 2.708, 10.974], [-3.03, 2.709, 10.966], [-6.096, 2.713, 10.975], [-4.439, 0.766, 13.817], [-1.602, 0.645, 13.888], [-11.14, 3.364, 15.1], [-7.146, 3.401, 15.157], [-3.039, 3.64, 15.173], [-1.09, 2.002, 16.13], [-5.021, 1.999, 16.114], [-9.147, 2.018, 16.216], [-11.149, 0.479, 17.068], [-7.131, 0.455, 17.029], [-3.062, 0.548, 17.214], [-9.144, 3.227, 18.577], [-5.086, 3.183, 18.521], [-1.02, 3.229, 18.554], [-7.116, 1.774, 19.532], [-3.051, 1.84, 19.654], [-11.161, 1.808, 19.593], [-9.148, 0.385, 20.631], [-5.081, 0.43, 20.663], [-1.022, 0.389, 20.611], [-7.107, 3.064, 21.972], [-3.038, 3.157, 22.159], [-11.176, 3.136, 22.121]]}}], "notes_on_the_results": {"notes": ["the search could add or remove atoms at the chemical potentials given, as if from a reservoir, and the interface energy includes what that gained; had the two crystals been their only source, with pure elements left over, the same cells would give 1.17 J/m², or less if those elements reacted in turn", "the valence edge is the highest level on the k-mesh, without spin–orbit coupling, so the gap and the hole barrier may be a little over this method's converged values"]}, "run_times": ["structure search with the learned potential PET-MAD, 8 runs (150 to 202 atoms): 583 to 1,158 s each on 16 vCPUs (AMD EPYC, Intel Xeon).", "r²SCAN relaxation, 4 runs (150 to 191 atoms): 255 to 362 s each on 16 vCPUs (AMD EPYC, Intel Xeon).", "r²SCAN single point (150 atoms): 733 s on 16 vCPUs (AMD EPYC).", "r²SCAN single point, 3 runs (150 to 191 atoms): 229 to 403 s each on 16 vCPUs (AMD EPYC)."]}